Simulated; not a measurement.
{"formula": "MgV3O(PO4)3", "space_group": "P2_1/m", "property": "Bader charges", "method": {"name": "r²SCAN+U (U = 1 eV on V), with Bader's analysis of the density", "program": "our DFT code", "known_error": "In our tests on over 100 crystals, our DFT code's and VASP's mean charges of an element differed by 0.01 e in the median, and by about 0.3 e at most, in perchlorates, where our DFT code's match a calculation with all the electrons."}, "notes": ["Sites are numbered by element in the order of the structure's list, and are given only where an element's atoms differ by 0.05 e or more.", "A Bader charge is not an oxidation state: in a salt it's usually smaller, and in an alloy it also counts how the atoms share the space.", "Our own script averages the atoms' charges, and gives any maximum of the density on a bond between two like atoms of a non-metal or metalloid to those atoms.", "The remaining notes are on the crystal's structure and ground state.", "In our tests on oxides, the gap in r²SCAN with a U missed measured ones by 0.5 eV on average, and was about as often too wide as too narrow.", "r²SCAN+U can choose the wrong magnetic order, or give one to a crystal that really has none."], "caution": "The crystal's structure or ground state is in some doubt; see the notes after the results.", "values": {"mean_charges_e": {"Mg": 1.81, "V": 2.02, "P": 3.89, "O": -1.5}, "charges_of_unlike_sites_e": {"O1": -1.46, "O2": -1.22, "O3": -1.5, "O4": -1.55, "O5": -1.49, "O6": -1.5, "O7": -1.52, "O8": -1.53, "O9": -1.55, "O10": -1.57}, "mean_basin_volumes_Å3": {"Mg": 5.8, "V": 8.5, "P": 2.8, "O": 14.9}}, "structure": {"cell": {"a": 7.492, "b": 6.392, "c": 9.897, "beta": 100.33}, "sites": [["Mg", "2e", 0.3694, 0.25, 0.8058], ["V", "2a", 0, 0, 0], ["V", "2e", 0.3514, 0.25, 0.2049], ["V", "2e", 0.7804, 0.25, 0.4284], ["P", "2e", 0.2182, 0.25, 0.5029], ["P", "2e", 0.6756, 0.25, 0.1027], ["P", "2e", 0.7293, 0.25, 0.7607], ["O", "2e", 0.0257, 0.25, 0.4168], ["O", "2e", 0.1211, 0.25, 0.0962], ["O", "2e", 0.3489, 0.25, 0.4007], ["O", "2e", 0.4831, 0.25, 0.0181], ["O", "2e", 0.6289, 0.25, 0.249], ["O", "2e", 0.7736, 0.25, 0.6173], ["O", "2e", 0.9108, 0.25, 0.8649], ["O", "4f", 0.2162, 0.5483, 0.9088], ["O", "4f", 0.2504, 0.0648, 0.6036], ["O", "4f", 0.3894, 0.5651, 0.2126]], "relaxed_in": "r²SCAN+U (U = 1 eV on V)", "starting_structure": "a calculated one from the Materials Project"}, "ground_state": {"method": "r²SCAN+U", "program": "our DFT code", "energy_above_hull_meV_per_atom": 60, "magnetic_order": "ferrimagnetic", "kind_of_order_is_decided_in_this_method": false}, "notes_on_the_results": {"notes": ["The remaining notes are on the crystal's structure and ground state.", "The magnetic order is undecided, since the lowest states are too close to rank with confidence."]}, "run_times": {"this_property": ["Our DFT code, r²SCAN+U single point with Bader charges (40 atoms, 96 k-points, spin-polarised): 76 s on 16 vCPUs (AMD EPYC)."]}}